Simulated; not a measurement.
{"formula": "TiAl3", "space_group": "Pm-3m", "property": "Raman spectrum", "method": {"name": "harmonic modes at Γ, from force constants by perturbation theory in r²SCAN", "program": "Our DFT code, with our own scripts for the modes and their symmetries", "known_error": "In our tests on 8 metals, half of 23 measured Raman lines were met within 2.1%, but three were 13 to 15% off."}, "notes": ["The k-points can move a metal's low modes far: in our tests a denser mesh raised one by half in one metal, and made a large imaginary one real in another."], "caution": "The crystal's structure or ground state is in some doubt; see the notes after the results.", "structure": {"cell": {"a": 3.956}, "sites": [["Ti", "1a", 0, 0, 0], ["Al", "3c", 0, 0.5, 0.5]], "relaxed_in": "r²SCAN", "starting_structure": "a calculated one from the Materials Cloud three-dimensional crystals database, as copied in the data set Massive Atomic Diversity"}, "values": {"lines_allowed_by_symmetry": 0, "strongest_line_cm-1": null, "strongest_line_percent_of_area": null, "strongest_line_efficiency_1e-9_per_cm_per_sr": 0, "total_efficiency_1e-9_per_cm_per_sr": 0, "lines": [], "optical_modes_by_where_symmetry_allows_them": {"infrared": "2T1u", "neither Raman nor infrared": "T2u"}}, "ground_state": {"method": "r²SCAN", "program": "our DFT code", "energy_above_hull_meV_per_atom": 33, "magnetic_order": "none"}, "repeats": [{"of": "the Raman spectrum", "report": ["Where the record gives no value, any figure that this repeat has for it isn't a value either.", "The force constants were calculated again, by displacements in VASP with r²SCAN, on the first calculation's structure, with no atom relaxed again. The highest mode lies at 359 cm⁻¹. There is no Raman line."]}], "notes_on_the_results": {"notes": ["There is no first-order Raman line. Weaker scattering by pairs of phonons isn't calculated.", "A separate calculation of its harmonic spectrum, by frozen waves, found no imaginary mode at its own wavevectors.", "The remaining notes are on the crystal's structure and ground state.", "The crystal lies 33 meV per atom above another structure of this formula, in space group I4/mmm."]}, "run_times": {"this_property": ["Our DFT code, r²SCAN DFPT Γ-point phonons with their ground state (4 atoms, 3,456 k-points): 59 s on 16 vCPUs (AMD EPYC)."]}}